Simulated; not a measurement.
{"formula": "Hf2Cu5Zn5", "space_group": "Pmmm", "property": "orbital make-up of the electronic states", "method": {"name": "r²SCAN, with Löwdin's projections of the states", "program": "our DFT code", "known_error": "In our tests on 61 crystals, our DFT code and VASP agreed within 0.05 eV on a centre and 1 point on a share nine times in ten, but another choice of orbitals often changes a share by 10 to 60% of itself, and typically moves a centre by 0.1 eV, or by 0.3 for an early metal's d and 0.7 for a metal's p."}, "notes": ["Our DFT code projects the states on free atoms' orbitals, made orthogonal by Löwdin's method, and our own script averages over energy, so counts and shares are approximate.", "A shell's centre is the mean energy of the middle 80% of its filled states, over all its element's atoms, and its marks are the means around their 10% and 90% points. Its count includes its share of the bonds, so a formally empty shell has one too.", "In our tests against measurement (in arXiv:1505.05245 and arXiv:2007.11150), r²SCAN put the d states of Zn and Cd 1.6 to 3.2 eV too high.", "Energies are from the Fermi level, and states are counted down to −12 eV, or −17 for Hf 5d and Zn 3d. A shell may have gaps between its marks, so its centre is a mean and needn't be a level. Weight in a distant band can pull a mark far out, and the centre too.", "Densities of states are of both spins, and are converged to about 5%, except beside narrow peaks and in dips. Those at the Fermi level are averaged over about 0.1 eV, so beside a steep edge they take in its tail.", "These states are calculated without spin–orbit coupling, which would split Hf 5d."], "caution": "Some of these results are doubtful; see the notes after them.", "values": {"filled_shells": {"Hf 5d": {"electrons_per_atom": 3.5, "centre_eV": -2.2, "lower_mark_eV": -6.1, "upper_mark_eV": -0.3}, "Cu 3d": {"electrons_per_atom": 9.7, "centre_eV": -3.55, "lower_mark_eV": -4.6, "upper_mark_eV": -2.5}, "Zn 3d": {"electrons_per_atom": 10.0, "centre_eV": -7.64, "lower_mark_eV": -8.3, "upper_mark_eV": -7.0}}, "states_at_the_fermi_level_per_eV_per_atom": 0.3, "mean_states_per_eV_per_atom_in_ranges_from_the_fermi_level": {"−1.5 to 0 eV": 0.45, "−0.3 to 0 eV": 0.36, "0 to 0.3 eV": 0.29, "0 to 1.5 eV": 0.34}, "shares_at_the_fermi_level_percent": {"Hf 5d": 46, "Cu 3d": 11, "Zn 3d": 1, "the rest": 42}, "states_at_the_fermi_level_per_eV_per_atom_of_its_element": {"Hf 5d": 0.81, "Cu 3d": 0.078, "Zn 3d": 0.008}}, "structure": {"cell": {"a": 4.109, "b": 4.897, "c": 8.435}, "sites": [["Hf", "1a", 0, 0, 0], ["Hf", "1g", 0, 0.5, 0.5], ["Cu", "1d", 0.5, 0, 0.5], ["Cu", "2q", 0, 0, 0.3352], ["Cu", "2r", 0, 0.5, 0.1665], ["Zn", "1f", 0.5, 0.5, 0], ["Zn", "4v", 0.5, 0.2501, 0.2546]], "relaxed_in": "r²SCAN", "starting_structure": "a calculated one from the Alexandria database"}, "ground_state": {"method": "r²SCAN", "program": "our DFT code", "energy_above_hull_meV_per_atom": 28, "magnetic_order": "none"}, "notes_on_the_results": {"notes": ["Within 1.5 eV of the Fermi level the density of states, per eV and atom and averaged over about 0.1 eV, is highest (0.60) at −0.65 eV. Within 1.5 eV of the Fermi level it is lowest (0.29) at +0.10 eV.", "The rest of the states lies in shells that aren't named, such as most elements' outer s, or in no orbital, as between the atoms. At the Fermi level it is so large that the named shells are a poor description. Most metals' empty p shells aren't projected on, so their neighbours' counts and shares take in part of that weight."]}, "run_times": {"this_property": ["Our DFT code, r²SCAN single point with density of states (12 atoms, 315 k-points, 1,792-point k-mesh for the density of states): 1.8 min on 16 vCPUs (Intel Xeon)."]}}